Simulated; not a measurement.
{"formula": "ZrTe6Cl6", "space_group": "Pbcm", "property": "spin–orbit splittings at the band edges", "method": {"name": "r²SCAN with spin–orbit coupling", "program": "dft", "known_error": "In our tests on 11 semiconductors with no atom heavier than tellurium, r²SCAN's split-off energies were typically 5% under the measured ones (in Carrier and Wei, arXiv:cond-mat/0403409), while its gaps are usually too narrow, and its spin splittings have had only one test against measurement (Sakano et al., arXiv:1205.3005)."}, "notes": ["The bands, and so the gap, were made self-consistent with spin–orbit coupling, with no atom moved.", "The crystal has an inversion, which with time reversal keeps every level twofold, so no band's spins are split.", "Coordinates of k are in the reciprocal axes of the conventional cell.", "The remaining notes are on the crystal's structure and ground state.", "The gap in r²SCAN+rVV10 is typically 20 to 30% too narrow, by our tests."], "caution": "Some of these results are doubtful; see the notes after them.", "values": {"r²SCAN_gap_without_the_coupling_eV": 1.34, "r²SCAN_gap_with_the_coupling_eV": 1.24, "valence_top_at": "Γ", "conduction_bottom_at": "near k = (0.01, 0.34, 0.19)", "valence_spin_splitting_meV": 0, "valence_spin_splitting_coefficient_α_eV_Å": 0, "conduction_spin_splitting_meV": 0, "conduction_spin_splitting_coefficient_α_eV_Å": 0}, "structure": {"cell": {"a": 10.952, "b": 10.947, "c": 13.171}, "sites": [["Zr", "4d", 0.2372, 0.2017, 0.25], ["Te", "4c", 0.5167, 0.25, 0], ["Te", "4d", 0.2296, 0.7636, 0.25], ["Te", "8e", 0.1138, 0.6297, 0.5251], ["Te", "8e", 0.3203, 0.5988, 0.1011], ["Cl", "4d", 0.0668, 0.0566, 0.25], ["Cl", "4d", 0.4135, 0.3379, 0.25], ["Cl", "8e", 0.1428, 0.1695, 0.6173], ["Cl", "8e", 0.3426, 0.0739, 0.1187]], "relaxed_in": "r²SCAN+rVV10", "starting_structure": "a measured one from the Crystallography Open Database"}, "ground_state": {"method": "r²SCAN+rVV10", "program": "dft", "energy_above_hull_meV_per_atom": 0, "magnetic_order": "none"}, "notes_on_the_results": {"notes": ["Without the coupling, the valence edge at Γ has three levels within 40 meV. With it, the second pair of levels there lies 37 meV lower than the first, and the third 168 meV lower. The closest fit to one threefold level has a split-off energy of 146 meV. That doesn't count as a value, since without the coupling another level lies only 78 meV beyond them, and may be among those pairs.", "Without the coupling, the conduction edge isn't a threefold level that lies clear of the other bands, so it gets no split-off energy."]}, "run_times": {"this_property": ["r²SCAN single point, 2 runs (52 atoms): 15 s (8 k-points) and 40 s (36 k-points) on 16 vCPUs.", "r²SCAN single point with band energies, 4 runs (52 atoms, 8 k-points): from 20 s (bands at 15 k-points) to 71 s (bands at 33 k-points) on 16 vCPUs, summing to 3.2 min.", "r²SCAN+SOC single point with band energies (52 atoms, 8 k-points, with a search for the band edges over many further k-points): 2.1 min on 16 vCPUs (Intel Xeon).", "Together these used 1.7 vCPU-hours."]}}